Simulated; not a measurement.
{"formula": "LuFe4Ge2", "space_group": "Pnnm", "property": "magnetocrystalline anisotropy and orbital moments", "method": {"name": "r²SCAN with spin–orbit coupling, in the projected form, by second variation, summed by tetrahedra, without the spins' canting", "program": "dft", "known_error": "On 20 ferromagnetic metals in our tests, given their measured structures and orders, it had the measured easy direction for 16 and the anisotropy constant within a factor of two for 10, but another order can reverse its sign. r²SCAN has no unique form for spins that can tilt. On 60 random magnets with small cells, in the DFT code but with smearing, older PAW data and coarser k-meshes, the spin–orbit part in its multicollinear form, which we trust less, differed from the projected form's by a median of 21%, and had the other sign for 6."}, "notes": ["These values belong to the calculated collinear order, which may well not be the real one, and another order would have others.", "The anisotropy is for 0 K, and includes the dipolar energy. We haven't tested the orbital moments against measurements.", "An element's sites are numbered as they come in the structure.", "The remaining notes are on the crystal's structure and ground state.", "r²SCAN puts the magnetic metals Cr, Fe and Co too low in energy beside many of their compounds, so one that has been made can seem unstable, most of all where that element is among its competing phases.", "r²SCAN can give a metal moments that are too large, or that the real one lacks, and can choose the wrong order."], "caution": "Some of these results are doubtful; see the notes after them.", "values": {"anisotropy_constant_MJ_per_m3": 0.014, "anisotropy_energy_meV_per_magnetic_atom": 0.0023, "hard_axis": "c", "direction_is_clear_of_the_k_point_error": false, "spin_magnetisation_T": 1.09, "orbital_moments_μB": {"spins along b": {"Lu": -0.019, "Fe1": 0.062, "Fe2": 0.056}, "spins along a": {"Lu": -0.02, "Fe1": 0.064, "Fe2": 0.061}}}, "structure": {"cell": {"a": 6.634, "b": 7.613, "c": 4.055}, "sites": [["Lu", "2a", 0, 0, 0], ["Fe", "4g", 0.1406, 0.3756, 0], ["Fe", "4g", 0.4375, 0.1474, 0], ["Ge", "4g", 0.2544, 0.6839, 0]], "relaxed_in": "r²SCAN", "starting_structure": "a calculated one from the Materials Project"}, "ground_state": {"method": "r²SCAN", "program": "dft", "energy_above_hull_meV_per_atom": 28, "magnetic_order": "ferromagnetic"}, "notes_on_the_results": {"notes": ["Spin–orbit coupling is added to the collinear state by second variation. In r²SCAN the spin moments within atomic spheres are Lu −0.11, Fe1 2.64, Fe2 2.50, Ge −0.05 μB.", "The easiest direction comes out as b. Spins along a cost 0.0023 meV per magnetic atom more, and along c, the hardest, 0.2946. The barrier between the first two is K = 0.014 MJ/m³, to within about 0.028 from the k-points and how they are summed. K is too near its error, so which direction is easier isn't settled.", "In meV per magnetic atom, the energy along a less that along b is made of −0.0010 from spin–orbit coupling in second variation with smearing, −0.0003 from removing the smearing and +0.0036 from the dipolar fields between the atoms (without a sample's shape). Half the change in each element's spin–orbit energy is Lu +0.0122, Fe −0.0174, Ge +0.0029. That splits what two elements cause together equally between them, and would add up to the first part if second order were exact.", "Orbital moments are means over a site's atoms, projected on orthogonalised (Löwdin) atomic orbitals, in second variation, and positive where parallel to the atom's spin.", "The anisotropy field 2|K|/M would be 0.0329 T and the hardness 0.12, but no field, magnetic hardness or energy product is given as a value, since K's sign isn't settled.", "The elements' parts nearly cancel, so second variation may be far off a self-consistent result.", "The dipolar part is summed over the spin density of the run without spin–orbit coupling. It leaves out each atom's field on itself, taking an atom to be all the points that lie nearest to it. With touching spheres as the atoms, it would be +0.0029 meV per magnetic atom, in place of +0.0036.", "In its projected form, r²SCAN sees the spin density only along the direction that is being tested, so a tilt of the spins away from that direction has no exchange field. Symmetry lets the spins cant when they lie along some of these directions. The projected form leaves out the energy of that canting, which can exceed the whole anisotropy, and reverse its sign.", "The finest k-mesh has 2,000 points. The directions' energies are summed on it by tetrahedra, which have no smearing but converge more slowly with the k-mesh. The density, the spin and orbital moments and the elements' shares have a Gaussian smearing of 0.1 eV. The PAW data and the cutoff, of 561 eV, are the defaults of the DFT code."]}, "run_times": {"this_property": ["r²SCAN single point (14 atoms, 250 k-points, spin-polarised): 43 s on 8 vCPUs (Intel Xeon).", "NumPy and SciPy, dipolar sum over the spin density: 7 s on 8 vCPUs (Intel Xeon).", "r²SCAN single point with force-theorem magnetic anisotropy, continued from the converged state (14 atoms, 250 k-points, 2,000-point k-mesh for the non-self-consistent bands, spin-polarised): 7.1 min on 8 vCPUs (Intel Xeon).", "Together these used 63 vCPU-minutes."]}}